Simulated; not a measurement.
{"formula": "CuOsCl6", "space_group": "C2/m", "property": "lattice thermal conductivity", "of": {"temperature_K": 300}, "method": {"name": "the phonons' Boltzmann equation with three-phonon, four-phonon and isotope scattering but none by spins, and wave-like tunnelling between branches, on forces from r²SCAN+rVV10", "program": "The DFT code, phono3py 4.13 and FourPhonon 1.3, with our own scripts for the force constants", "known_error": "In our test of r²SCAN+rVV10 near 300 K on 14 crystals of layers or chains, and none of molecules, it was typically a factor of 1.4 from the measured value, and mostly too high. None of those was a metal or a magnet, or held hydrogen."}, "notes": ["The crystal is taken as perfectly ordered, and any mixing of its elements on one kind of site, as in a solid solution, would usually lower the conductivity, and greatly if their masses differ widely.", "The conductivity is a mean over directions, for the perfect lattice as it is at 0 K, whether or not that survives to this temperature.", "The force constants were fitted to the forces in 86 randomly displaced supercells, without the long-range forces of Born charges, for which the crystal's gap in r²SCAN+rVV10 is too narrow.", "Across weak bonds the value is the least sure: in three layered crystals, other random supercells moved it by 11 to 24%, and the ratio of the best direction to the worst by up to 37%.", "The strongest bonds set the cubic forces' share, which says little of a loosely held atom.", "The carriers' medians are weighted by the heat that each mode carries, and that of the free path needn't be the product of the other two. These medians follow whichever modes still carry the heat, so more scattering can raise them.", "The carriers' speed along a direction is only its part that way, and the figures that name no direction are of the mean.", "Branches are counted from the lowest at each wavevector.", "The phonons' mesh has 1,386 wavevectors, and a listed mode's share of the heat is that of all its equivalent wavevectors together. The modes nearest Γ also stand for the longer waves that the mesh misses, so their shares, and those of the lowest frequencies, depend on the mesh. The four-phonon rates are sampled at random, so the lifetime and share of a mode that is scattered mostly that way can be far off.", "Tunnelling between branches is in the conductivity, and is left out of the shares of the heat and of the medians.", "An element's sites are numbered in the order in which the structure lists them.", "The heat capacity and the diffusivity too are the vibrations' alone.", "Wavevectors q are in the reciprocal axes of the conventional cell. After ≡ comes the shortest equivalent one.", "The values leave out spin–orbit coupling.", "The remaining notes are on the crystal's structure and ground state.", "r²SCAN binds monovalent Cu in halides too weakly against divalent Cu and the metal, by 0.3 to 0.5 eV for each Cu atom in our tests against measurement. So it makes the real CuCl, CuBr and CuI unstable, and halides with less Cu too stable.", "Without a U, the gap in r²SCAN+rVV10 of a compound with moments on an open d shell can be several times too narrow.", "The magnetic orders were compared without spin–orbit coupling, which is strong on Os, and can change which is lowest.", "r²SCAN+rVV10 can choose the wrong magnetic order, or give one to a crystal that really has none."], "caution": "Some of these results are doubtful; see the notes after them.", "structure": {"cell": {"a": 6.199, "b": 10.271, "c": 6.85, "beta": 123.39}, "sites": [["Cu", "2a", 0, 0, 0], ["Os", "2c", 0, 0, 0.5], ["Cl", "4i", 0.439, 0, 0.7206], ["Cl", "8j", -0.0025, 0.1525, 0.7574]], "relaxed_in": "r²SCAN+rVV10", "starting_structure": "a calculated one from the Alexandria database"}, "values": {"conductivity_W_per_m_K": 2.7, "conductivity_by_axis_W_per_m_K": {"a": 2.6, "b": 0.68, "c": 6.4}, "principal_conductivities_W_per_m_K": [0.68, 0.97, 6.4], "isotopically_pure_conductivity_W_per_m_K": 2.7, "conductivity_in_100_nm_grains_W_per_m_K": 2.0, "conductivity_by_axis_within_one_100_nm_grain_W_per_m_K": {"a": 2.0, "b": 0.54, "c": 4.7}, "frequency_below_which_heat_is_carried_in_100_nm_grains_cm-1": {"50%": 49, "90%": 143}, "percent_of_heat_by_the_lowest_three_branches_in_100_nm_grains": 57, "lattice_thermal_diffusivity_mm2_per_s": 1.6, "isochoric_heat_capacity_MJ_per_m3_K": 1.68, "heat_carriers": {"median_free_path_nm": 20, "median_speed_km_per_s": 2.3, "median_lifetime_ps": 8.5, "percent_of_heat_capacity_that_carries_half_the_heat": 1.7}, "heat_carriers_along_the_best_direction": {"median_speed_km_per_s": 3.1, "median_lifetime_ps": 7.7, "percent_of_heat_capacity_that_carries_half_the_heat": 1.1}, "heat_carriers_along_the_worst_direction": {"median_speed_km_per_s": 1.1, "median_lifetime_ps": 11, "percent_of_heat_capacity_that_carries_half_the_heat": 0.51}, "frequency_below_which_heat_is_carried_cm-1": {"50%": 42, "90%": 98}, "percent_of_heat_by_frequency_cm-1": {"0 to 20": 8, "20 to 40": 40, "40 to 60": 18, "60 to 80": 13, "80 to 100": 12, "100 to 120": 1, "120 to 140": 1, "140 to 160": 1, "160 to 180": 2, "over 180": 5}, "percent_of_heat_by_branch": {"1": 15, "2": 20, "3": 30, "4": 1, "5": 16, "6": 7, "7 to 24": 12}, "modes_that_carry_the_most_heat": [{"branch": 3, "at": "q = (1/11, 1/7, −1/11)", "equivalent_wavevectors": 4, "frequency_cm-1": 25, "speed_km_per_s": 4.8, "lifetime_ps": 44, "percent_of_heat": 3.9}, {"branch": 3, "at": "q = (0, 1/7, 1/9)", "equivalent_wavevectors": 4, "frequency_cm-1": 29, "speed_km_per_s": 4.8, "lifetime_ps": 34, "percent_of_heat": 3.4}, {"branch": 3, "at": "q = (1/11, 0, −1/11)", "equivalent_wavevectors": 2, "frequency_cm-1": 24, "speed_km_per_s": 5.0, "lifetime_ps": 56, "percent_of_heat": 3.3}, {"branch": 3, "at": "q = (0, 0, 1/9)", "equivalent_wavevectors": 2, "frequency_cm-1": 29, "speed_km_per_s": 5.0, "lifetime_ps": 37, "percent_of_heat": 2.5}, {"branch": 3, "at": "q = (0, 2/7, 1/9)", "equivalent_wavevectors": 4, "frequency_cm-1": 32, "speed_km_per_s": 4.1, "lifetime_ps": 24, "percent_of_heat": 1.3}, {"branch": 3, "at": "q = (2/11, 1/7, −2/11)", "equivalent_wavevectors": 4, "frequency_cm-1": 47, "speed_km_per_s": 4.6, "lifetime_ps": 13, "percent_of_heat": 0.9}, {"branch": 3, "at": "q = (1/11, 1/7, 13/99)", "equivalent_wavevectors": 4, "frequency_cm-1": 38, "speed_km_per_s": 4.0, "lifetime_ps": 15, "percent_of_heat": 0.8}, {"branch": 2, "at": "q = (1/11, 0, 2/99)", "equivalent_wavevectors": 2, "frequency_cm-1": 12, "speed_km_per_s": 2.3, "lifetime_ps": 54, "percent_of_heat": 0.8}], "heat_capacity_weighted_anharmonic_linewidth_percent_of_frequency": 2.7, "that_linewidth_without_four_phonon_scattering_percent": 1.1, "cubic_forces_at_classical_thermal_displacements_percent_of_harmonic": 18, "four_phonon_percent_of_heat_carrying_phonons_scattering": 25, "tunnelling_percent_of_conductivity": 4}, "ground_state": {"method": "r²SCAN+rVV10", "program": "dft", "energy_above_hull_meV_per_atom": 12, "magnetic_order": "antiferromagnetic"}, "notes_on_the_results": {"notes": ["Those differ slightly, which adds to the error of any difference between the runs, and can by itself fail a check.", "The direction of the lowest principal value lies along b.", "The forces are those of the antiferromagnetic state that was calculated, at 0 K. Its spins then have less symmetry than the crystal, so the fit averages the force constants over their domains, and misses the harmonic forces by 2.5%. Heat that the spins carry is left out, and so is their scattering of phonons. That scattering would lower the lattice's part, above all where the spins are disordered. In our test at 300 K, MnF₂, MnO and MnTe, and NiO and Fe₂O₃ with a U, came out at 0.7 to 1.4 times their measured conductivities, but Cr₂O₃ at 3.4 times.", "The conductivity would be 57% higher without four-phonon scattering, and 3% lower in the relaxation-time approximation. The rise without four-phonon scattering is more than those collisions' share suggests, partly since it rests on modes with little other scattering, which are sampled coarsely.", "Our own correction for the longest sound waves, which phono3py's mesh samples poorly, gives 8% of the conductivity.", "The grains' walls are taken to scatter every phonon. The conductivity in grains includes 0.11 W/(m K) of tunnelling, which was calculated again with the walls' scattering added to the modes' widths. The values by axis within one grain include tunnelling.", "Tunnelling isn't calculated again for the mean values without four-phonon scattering and with one isotope of each element, but is held at 0.11 W/(m K).", "By the fitted force constants, the lowest optical mode at Γ is 67 cm⁻¹, with 100% of its kinetic energy on Cl (59% on Cl1 and 41% on Cl2); and the lowest mode of the waves that double the cell, at the zone-boundary point q = (1, 0, 0) ≡ (0, 1, 0), is 25 cm⁻¹, moving the atoms mostly along c, with 45% of its kinetic energy on Cl (28% on Cl2 and 17% on Cl1), 41% on Os and 13% on Cu. Under 40 cm⁻¹ the fit can be off by tens of cm⁻¹, and can hide a weak instability. A mode can be low because its atoms are heavy, so these shares needn't show which atom is held most loosely.", "A separate calculation of its harmonic spectrum, by frozen waves, found no imaginary mode at its own wavevectors."]}, "run_times": {"this_property": ["Drawing of randomly displaced supercells: 2 s on 4 vCPUs (AMD EPYC).", "r²SCAN+rVV10 single point, 89 runs (spin-polarised): from 37 s (48 atoms, 24 k-points) to 11 min (80 atoms, 40 k-points) on 16 vCPUs, summing to 3.7 h.", "r²SCAN+rVV10 single point (64 atoms, 24 k-points, spin-polarised): 9.2 min on 16 vCPUs (Intel Xeon).", "phono3py and FourPhonon, phonon Boltzmann transport with three-phonon scattering and randomly sampled four-phonon processes, after a fit of force constants to given forces (8 atoms, 1,386 three-phonon q-points): 8.3 min on 16 vCPUs (AMD EPYC).", "Together these used 64 vCPU-hours."]}}